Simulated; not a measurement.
{"formula": "Ca2RhH5", "space_group": "I4mm", "property": "band gap under pressure", "method": {"name": "r²SCAN, from cells of slightly less and more volume with the shape and atoms relaxed, at 0 K", "program": "dft", "known_error": "In our tests of r²SCAN on nine mostly stiff crystals without moments, the gap's dE/d ln V was on average 1.0 eV from the measured one and its dE/dP 7 meV per GPa, though a soft crystal's error per GPa can be many times that."}, "caution": "Some of these results are doubtful; see the notes after them.", "structure": {"cell": {"a": 5.036, "c": 7.345}, "sites": [["Ca", "4b", 0, 0.5, 0], ["Rh", "2a", 0, 0, 0.2426], ["H", "2a", 0, 0, 0.0021], ["H", "8c", 0.2332, 0.2332, 0.257]], "relaxed_in": "r²SCAN", "starting_structure": "a calculated one, made by putting other elements into a structure from the Materials Project or the Crystallography Open Database and relaxing it with the learned potential PET-OMat"}, "values": {"gap_slope_with_pressure_meV_per_GPa": 6.2, "gap_slope_with_log_volume_eV": -0.33, "least_direct_gap_slope_with_log_volume_eV": -0.33, "hydrostatic_bulk_modulus_GPa": 53.2}, "ground_state": {"method": "r²SCAN", "program": "dft", "energy_above_hull_meV_per_atom": 0, "band_gap_eV": 0.88, "magnetic_order": "none"}, "notes_on_the_results": {"notes": ["With 2% less and more volume (steps of 0.02 in ln V), and the shape and atoms relaxed, the pressure changes by +1.10 and −1.03 GPa, which is a bulk modulus of 53.2 GPa. Each 1% of volume changes a by 0.34% and c by 0.32%.", "The r²SCAN gap changes by +8 meV when squeezed and by −5 meV when stretched, so dE/d ln V is −0.33 eV and dE/dP is 6.2 meV per GPa.", "The gap stays direct, so the least direct gap has nearly the same slope.", "A slope of under 1 eV in the volume is within the method's error, so even its sign is unsure.", "The remaining notes are on the crystal's structure and ground state.", "At its size, the gap in r²SCAN is typically 20 to 40% too narrow, by our tests, and can be under half the real one."]}, "run_times": {"this_property": ["r²SCAN relaxation in a fixed cell, 5 runs (8 atoms, 432 k-points): from 11 s (1 step) to 26 s (3 steps) on 4 vCPUs (Intel Xeon), summing to 97 s.", "r²SCAN single point with band energies, 3 runs (8 atoms, 6×6×6 k-mesh, bands at 42 k-points): 8 to 14 s each on 4 vCPUs (Intel Xeon), summing to 32 s.", "Together these used 8.6 vCPU-minutes."]}}